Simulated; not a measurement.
{"formula": "LaMgIrSi2", "space_group": "I-4m2", "property": "plasma frequency and Fermi velocity", "method": {"name": "r²SCAN", "program": "The DFT code and BoltzTraP2 26.3.1", "known_error": "In our tests on 28 metals, its plasma frequencies missed the measured ones by 13% in the median and were mostly too high, most of all in the magnets Fe and FeSn, at 1.7 and 2.6 times the measured."}, "notes": ["BoltzTraP2 interpolated the bands from 210 irreducible k-points. The sums over the Fermi surface are at 300 K, without spin–orbit coupling. The plasma frequency is Drude's, unscreened. All electrons are taken to have one mean free path λ, which isn't calculated. Correlations that make electrons heavier are left out."], "caution": "The crystal's structure or ground state is in some doubt; see the notes after the results.", "structure": {"cell": {"a": 4.158, "c": 10.799}, "sites": [["La", "2a", 0, 0, 0], ["Mg", "2c", 0, 0.5, 0.25], ["Ir", "2d", 0, 0.5, 0.75], ["Si", "4e", 0, 0, 0.3858]], "relaxed_in": "r²SCAN", "starting_structure": "a calculated one from the Open Quantum Materials Database"}, "values": {"plasma_frequency_eV": 3.25, "rms_fermi_velocity_1e5_m_per_s": 4.49, "resistivity_times_mean_free_path_1e-16_ohm_m2": 21.9, "lowest_plasma_frequency_eV": 3.16, "highest_plasma_frequency_eV": 3.43, "resistivity_times_mean_free_path_along_best_axis_1e-16_ohm_m2": 19.6, "resistivity_times_mean_free_path_along_worst_axis_1e-16_ohm_m2": 23.2}, "ground_state": {"method": "r²SCAN", "program": "dft", "energy_above_hull_meV_per_atom": 81, "magnetic_order": "none"}, "notes_on_the_results": {"notes": ["The plasma frequency is 3.16 eV in the ab plane and 3.43 along c, with a root mean square of 3.25. On their own k-mesh, these sums have 0.38 states per eV and atom at the Fermi level.", "The resistivity times λ is 23.2 × 10⁻¹⁶ Ω m² in the ab plane and 19.6 along c, with a harmonic mean of 21.9.", "The remaining notes are on the crystal's structure and ground state.", "Another structure of this formula, one from our own calculations in space group P4/nmm, lies 73 meV per atom below the crystal."]}, "run_times": {"this_property": ["r²SCAN single point with band energies, 3 runs (5 atoms, 512 k-points): from 13 s (bands at 89 k-points) to 20 s (bands at 320 k-points) on 4 vCPUs (AMD EPYC), summing to 51 s.", "BoltzTraP2, band interpolation and Boltzmann transport, 2 runs (5 atoms, 3 bands): 5 s (89 irreducible k-points) and 5 s (210 irreducible k-points) on 4 vCPUs (AMD EPYC).", "Together these used 4.1 vCPU-minutes."]}}